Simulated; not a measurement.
{"formula": "Ca2Pd6P", "space_group": "C2/m", "property": "optical response and colour of a metal", "method": {"name": "r²SCAN", "program": "dft", "known_error": "In our tests on 21 metals, its reflectance near 633 nm missed the measured one by 4 percentage points in the median, but by 19 to 28 in copper, TiN and AuAl₂, and in an earlier test by 38 in VN."}, "notes": ["The spectrum is that of independent particles, without local fields or spin–orbit coupling. The free electrons' damping isn't calculated, but taken as 0.1 eV. The transitions between bands are smeared by 0.1 eV, and their lifetimes, which would smooth peaks and dips, are left out.", "A reflectance is a flat surface's at normal incidence, and the colour is that of its mirror reflection in daylight. They and ε are means over polarisations. The film is free-standing and has that mean ε, and the sunlight is AM1.5G. The sphere is far smaller than the wavelength, and a value for a range is a mean over photon energy.", "The lowest plasmon is taken as the first energy at which ε₁ rises through zero with an ε₂ under 2, or under 5 if that zero is sharp."], "values": {"unscreened_plasma_energy_of_free_electrons_eV": 4.01, "least_unscreened_plasma_energy_over_polarisations_eV": 3.19, "polarisation_of_plasmon_and_onset": "in the direction in which the crystal conducts best", "lowest_plasmon_eV": null, "interband_onset_eV": null, "reflectance_percent": {"450 nm": 48, "550 nm": 50, "633 nm": 52, "650 nm": 52}, "permittivity_at_633_nm": {"ε1": -2.1, "ε2": 16}, "interband_ε2": {"0.5 eV": 63, "0.75 eV": 38, "1 eV": 28, "1.25 eV": 25, "1.5 eV": 18, "2 eV": 15, "3 eV": 11, "5 eV": 5.2}, "plasmonic_quality_−ε1/ε2_at_633_nm": 0.13, "colour_CIELAB": {"L*": 76, "a*": 1, "b*": 3, "C*": 3}, "sunlight_absorbed_by_an_opaque_piece_percent": 43, "daylight_through_a_10_nm_film_percent": 32, "width_of_hyperbolic_range_eV": 0.0, "absorption_of_a_small_sphere_in_water_um2_per_um3": {"400 to 700 nm": 20, "700 to 1350 nm": 6.7}, "mean_interband_ε2_from_800_to_2500_nm": 32}, "structure": {"cell": {"a": 10, "b": 5.705, "c": 5.714, "beta": 106.33}, "sites": [["Ca", "4i", 0.3654, 0, 0.1851], ["Pd", "4i", 0.1208, 0, 0.7093], ["Pd", "8j", 0.1365, 0.254, 0.2945], ["P", "2a", 0, 0, 0]], "relaxed_in": "r²SCAN", "starting_structure": "a calculated one from the Alexandria database"}, "ground_state": {"method": "r²SCAN", "program": "dft", "energy_above_hull_meV_per_atom": 82, "magnetic_order": "none"}, "notes_on_the_results": {"notes": ["The free electrons' plasma energy is 4.01 eV (5.0 at 48° from c, 3.5 at 32° from a and 3.2 along b). The plasmon is given for light polarised in the direction in which the crystal conducts best. That polarisation's ε₁ first rises through zero at 6.40 eV, but with an ε₂ of 4.2 that is too damped to count as a plasmon. With such a loss a zero counts only if its width is under a fifth of its energy, and this one's width is more than that energy. That polarisation has no plasmon up to 24 eV.", "For light polarised in the direction in which the crystal conducts best, the ε₂ of the transitions between bands is already over 1 at 0.3 eV, the lowest energy that is looked at, so no onset is given.", "At 633 nm, by axis, ε is −7.1 + 19i nearly perpendicular to the ab plane, −1.6 + 17i at 7° from a and 2.3 + 13i along b. Depending on the polarisation, the reflectance runs from 43 to 60%, a contrast of 16 points by the unrounded values.", "The absorption of a small sphere of it in water has no strong, clear peak between 0.5 and 5 eV, but rises to 73 μm² per μm³ by 5 eV. The sphere's plasmon needs ε₁ near −3.5 and a small ε₂.", "From 1.74 eV to 3.00 eV, ε₁ is negative for one polarisation and positive for another, and that is the widest of several such stretches. But to count as hyperbolic it has to be larger in size than ε₂ in both, and no such range is 0.05 eV wide. Within that stretch it comes nearest at 2.48 eV, where ε is −4.6 + 10i nearly perpendicular to the ab plane and 4.0 + 13i along b.", "The remaining notes are on the crystal's structure and ground state.", "The crystal lies 82 meV per atom above another structure of this formula, one built by analogy with a form of Ca₂Pd₆Si, in space group R-3m."]}, "run_times": {"this_property": ["r²SCAN single point with independent-particle optics (9 atoms, 448 k-points, 224-point k-mesh for the optics, 155 bands, k·p interpolation between the k-points): 64 s on 16 vCPUs (AMD EPYC)."]}}